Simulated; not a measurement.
{"formula": "Gd2OSeF2", "space_group": "P6_3/m", "property": "band gap and magnetic moments under pressure", "method": {"name": "r²SCAN, from cells of slightly less and more volume with the shape and atoms relaxed, at 0 K", "program": "dft", "known_error": "In our tests of r²SCAN on nine mostly stiff crystals without moments, the gap's dE/d ln V was on average 1.0 eV from the measured one and its dE/dP 7 meV per GPa, though a soft crystal's error per GPa can be many times that, and those tests say nothing of a magnet's slopes."}, "notes": ["The remaining notes are on the crystal's structure and ground state.", "The gap in r²SCAN is typically 20 to 30% too narrow, by our tests.", "r²SCAN can choose the wrong magnetic order, or give one to a crystal that really has none."], "caution": "The crystal's structure or ground state is in some doubt; see the notes after the results.", "values": {"gap_slope_with_pressure_meV_per_GPa": 37.3, "gap_slope_with_log_volume_eV": -3.46, "least_direct_gap_slope_with_log_volume_eV": -3.46, "log_moment_slope_with_log_volume": 0.01, "hydrostatic_bulk_modulus_GPa": 92.6}, "structure": {"cell": {"a": 13.519, "c": 3.786}, "sites": [["Gd", "6h", 0.0555, 0.2898, 0.25], ["Gd", "6h", 0.118, 0.6028, 0.25], ["O", "6h", 0.4275, 0.0147, 0.25], ["Se", "6h", 0.487, 0.2814, 0.25], ["F", "6h", 0.0667, 0.7514, 0.25], ["F", "6h", 0.2089, 0.1071, 0.25]], "relaxed_in": "r²SCAN", "starting_structure": "a calculated one from the Materials Project"}, "ground_state": {"method": "r²SCAN", "program": "dft", "energy_above_hull_meV_per_atom": 0, "band_gap_eV": 2.75, "magnetic_order": "antiferromagnetic", "kind_of_order_is_decided_in_this_method": false}, "notes_on_the_results": {"notes": ["With 2% less and more volume (steps of 0.02 in ln V), and the shape and atoms relaxed, in the same magnetic order, the pressure changes by +1.94 and −1.76 GPa, which is a bulk modulus of 92.6 GPa. Each 1% of volume changes a by 0.38% and c by 0.24%.", "The r²SCAN gap changes by +67 meV when squeezed and by −71 meV when stretched, so dE/d ln V is −3.46 eV and dE/dP is 37.3 meV per GPa.", "The gap stays direct, so the least direct gap has nearly the same slope.", "The integral of the spin density's size, which is 2.36 μB per atom, changes by −0.03% when squeezed and by +0.02% when stretched, so d ln m/d ln V is 0.01.", "The remaining notes are on the crystal's structure and ground state.", "The magnetic order is undecided, since the lowest states are too close to rank with confidence."]}, "run_times": {"this_property": ["r²SCAN relaxation in a fixed cell, 7 runs (36 atoms, 90 k-points, spin-polarised): from 5.7 min (3 steps) to 10 min (5 steps) on 16 vCPUs, summing to 54 min.", "r²SCAN single point with band energies, 3 runs (36 atoms, 90 k-points, spin-polarised): from 2.6 min (bands at 23 k-points) to 4.8 min (bands at 36 k-points) on 16 vCPUs (Intel Xeon), summing to 11 min.", "Together these used 17 vCPU-hours."]}}